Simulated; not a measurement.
{"formula": "LaICl2", "space_group": "P2_1/m", "property": "relaxed structure and formation energy", "method": {"name": "r²SCAN+rVV10", "program": "dft"}, "notes": ["A learned potential took the relaxation's first steps, and DFT finished it. No distortion of lower symmetry was looked for, except any that an order of spins or orbitals brings, so the crystal may be unstable against one.", "The values with spin–orbit coupling rest on a further run, with no atom moved. All the others leave it out.", "The hull is built from a list of measured and predicted phases of these elements, in the same method. Most of those were relaxed by a learned potential and then loosely by DFT, which in a few left the potential's cell as it was.", "A label such as Cl1 counts that element's sites, in the structure's order.", "The formation energy is relative to double hcp La, solid I₂ and Cl₂ molecules.", "Our list of phases has no other structure of this formula, so none was compared.", "The gap of a halide in r²SCAN+rVV10 is typically 25 to 35% too narrow, by our tests.", "With spin–orbit coupling a gap in r²SCAN+rVV10 is usually too narrow, so it needn't be nearer the real one than the gap without."], "structure": {"cell": {"a": 7.251, "b": 4.486, "c": 7.936, "beta": 113.79}, "sites": [["La", "2e", 0.1745, 0.25, 0.3397], ["I", "2e", 0.7499, 0.25, 0.9348], ["Cl", "2e", 0.0947, 0.25, 0.6758], ["Cl", "2e", 0.6076, 0.25, 0.4181]], "relaxed_in": "r²SCAN+rVV10", "before_relaxation": {"source": "a calculated one from the Open Quantum Materials Database", "space_group": "P2_1/m", "cell": {"a": 7.443, "b": 4.487, "c": 8.015, "beta": 115.01}, "sites": [["La", "2e", 0.1747, 0.25, 0.3433], ["I", "2e", 0.7591, 0.25, 0.9321], ["Cl", "2e", 0.0916, 0.25, 0.6755], ["Cl", "2e", 0.6036, 0.25, 0.4167]]}}, "values": {"formation_energy_eV_per_atom": -2.512, "energy_above_hull_meV_per_atom": 0, "cohesive_energy_eV_per_atom": 4.59, "band_gap_eV": 3.14, "gap_is_direct": true, "least_direct_gap_eV": 3.14, "density_g_per_cm3": 4.73, "volume_Å3_per_atom": 29.53, "magnetic_order": "none", "formation_energy_with_spin_orbit_eV_per_atom": -2.507, "band_gap_with_spin_orbit_eV": 2.9, "least_direct_gap_with_spin_orbit_eV": 2.9, "dimensions_of_bonding": 3, "is_polar": false, "nearest_neighbours_Å": {"La–Cl": 2.94, "La–I": 3.32}, "neighbours": {"La": "6 Cl (2 at 2.94, 2 at 2.95 and 2 at 2.96 Å) and 3 I (2 at 3.32 and 1 at 3.44 Å)", "I": "3 La (2 at 3.32 and 1 at 3.44 Å)", "Cl1": "3 La (2 at 2.94 and 1 at 2.95 Å)", "Cl2": "3 La (1 at 2.95 and 2 at 2.96 Å)"}, "lowest_mixture_of_other_formulas": [{"formula": "LaCl3", "space_group": "P6_3/m", "share_of_atoms": 0.667, "formation_energy_eV_per_atom": -2.871, "structure_is_from": "the Materials Project"}, {"formula": "LaI3", "space_group": "Cmcm", "share_of_atoms": 0.333, "formation_energy_eV_per_atom": -1.773, "structure_is_from": "the Materials Project"}], "energy_above_that_mixture_meV_per_atom": -8}, "notes_on_the_results": {"notes": ["Through its 3 I and 6 Cl, La shares faces with 2 La, and edges with 6 La.", "The relaxed crystal is itself among the listed phases, one from OQMD.", "No moments survive from a start with parallel spins.", "The band gap is direct, at Γ."], "on_the_method": {"known_error": "On compounds with a large volume per atom in our tests, it missed measured formation enthalpies by 0.06 eV per atom and volumes by 1.7% on average. Its competing phases and elements may have used any of our builds. Put on one zero, their energies agreed within 0.13 meV per atom in nine of ten, but about one magnetic run in fifty ended in another state."}}, "run_times": {"relaxation_and_ground_state": ["The learned potential PET-MAD, first guess at the structure, which DFT may not use (8 atoms): 13 s on 4 vCPUs (AMD EPYC).", "r²SCAN+rVV10 single point, 3 runs (8 atoms): from 7 s (32 k-points) to 12 s (45 k-points, spin-polarised) on 4 vCPUs, summing to 28 s.", "r²SCAN+rVV10 relaxation (8 atoms, 45 k-points, 6 steps): 14 s on 4 vCPUs (Intel Xeon).", "r²SCAN+rVV10 single point with band energies (8 atoms, 50 k-points, bands at 108 k-points): 10 s on 16 vCPUs (Intel Xeon).", "r²SCAN+rVV10 single point with band energies (8 atoms, 50 k-points, bands at 5 k-points): 17 s on 4 vCPUs (Intel Xeon).", "r²SCAN+rVV10+SOC single point with band energies, 2 runs (8 atoms, 32 k-points): 9 s (bands at 14 k-points) and 10 s (with a search for the band edges over many further k-points) on 16 vCPUs (Intel Xeon).", "Together these used 13 vCPU-minutes."]}}